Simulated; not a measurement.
{"formula": "Li3FeSiO5", "space_group": "Pna2_1", "property": "electric field gradients and quadrupole couplings", "method": {"name": "r²SCAN+U (U = 2.5 eV on Fe)", "program": "dft", "known_error": "In our tests on 74 crystals, none a known magnet or with a U, 83 quadrupole couplings lay typically 10% from the measured ones, but small ones can be far off, and in four salts with nearly degenerate d orbitals Fe's Mössbauer splittings were mostly 1.6 to 3 times too large."}, "notes": ["The gradients are for atoms at rest. Vzz is the tensor's principal value of largest size. A coupling is the size of eQVzz/h, for the isotope's tabulated quadrupole moment Q (Stone, IAEA, INDC(NDS)-0833, 2021). A site's number counts its element's sites in the structure's order.", "The gradients are those of the magnetic state, whose order, uneven filling of the orbitals or slight distortion can give a site a gradient or an asymmetry that the structure's symmetry forbids. Where it makes a site's atoms differ, the largest is given. An NQR line leaves out the hyperfine field of that order, which would split it.", "The remaining notes are on the crystal's structure and ground state.", "In our tests on oxides, the gap in r²SCAN with a U missed measured ones by 0.5 eV on average, and was about as often too wide as too narrow.", "r²SCAN+U can choose the wrong magnetic order, or give one to a crystal that really has none."], "caution": "Some of these results are doubtful; see the notes after them.", "structure": {"cell": {"a": 5.401, "b": 15.581, "c": 4.884}, "sites": [["Li", "4a", 0.1628, 0.0919, 0], ["Li", "4a", 0.1646, 0.5061, 0.0041], ["Li", "4a", 0.1814, 0.6956, 0.002], ["Fe", "4a", 0.1636, 0.3023, 0.0008], ["Si", "4a", 0.1672, 0.9031, 0.005], ["O", "4a", 0.1166, 0.1018, 0.6046], ["O", "4a", 0.1668, 0.703, 0.5966], ["O", "4a", 0.1797, 0.8975, 0.6646], ["O", "4a", 0.1834, 0.4862, 0.6074], ["O", "4a", 0.1839, 0.3139, 0.6102]], "relaxed_in": "r²SCAN+U (U = 2.5 eV on Fe)", "starting_structure": "a calculated one from the Materials Project"}, "values": {"sites": {"Li1": {"Vzz_1e21_V_per_m2": -0.133, "asymmetry": 0.91, "Vzz_axis": "at 20° to its shortest bond (to O)", "isotope": "7Li", "quadrupole_coupling_size_MHz": 0.128, "highest_NQR_line_MHz": 0.073}, "Li2": {"Vzz_1e21_V_per_m2": 0.135, "asymmetry": 0.5, "Vzz_axis": "towards a neighbouring O", "isotope": "7Li", "quadrupole_coupling_size_MHz": 0.131, "highest_NQR_line_MHz": 0.068}, "Li3": {"Vzz_1e21_V_per_m2": -0.159, "asymmetry": 0.08, "Vzz_axis": "towards a neighbouring O", "isotope": "7Li", "quadrupole_coupling_size_MHz": 0.154, "highest_NQR_line_MHz": 0.077}, "Fe": {"Vzz_1e21_V_per_m2": -3.26, "asymmetry": 0.64}, "Si": {"Vzz_1e21_V_per_m2": -3.35, "asymmetry": 0.83}, "O1": {"Vzz_1e21_V_per_m2": 4.46, "asymmetry": 0.17, "isotope": "17O", "quadrupole_coupling_size_MHz": 2.76, "highest_NQR_line_MHz": 0.823}, "O2": {"Vzz_1e21_V_per_m2": 3.54, "asymmetry": 0.78, "isotope": "17O", "quadrupole_coupling_size_MHz": 2.19, "highest_NQR_line_MHz": 0.6}, "O3": {"Vzz_1e21_V_per_m2": 4.93, "asymmetry": 0.68, "isotope": "17O", "quadrupole_coupling_size_MHz": 3.05, "highest_NQR_line_MHz": 0.851}, "O4": {"Vzz_1e21_V_per_m2": 4.45, "asymmetry": 0.13, "isotope": "17O", "quadrupole_coupling_size_MHz": 2.76, "highest_NQR_line_MHz": 0.824}, "O5": {"Vzz_1e21_V_per_m2": 4.48, "asymmetry": 1.0, "isotope": "17O", "quadrupole_coupling_size_MHz": 2.77, "highest_NQR_line_MHz": 0.734}}}, "ground_state": {"method": "r²SCAN+U", "program": "dft", "energy_above_hull_meV_per_atom": 4, "magnetic_order": "antiferromagnetic"}, "notes_on_the_results": {"notes": ["Where the asymmetry is near 1, Vzz's sign and axis say little."]}, "run_times": {"this_property": ["r²SCAN+U single point with electric field gradients (80 atoms, 48 k-points, spin-polarised): 3.2 min on 16 vCPUs (Intel Xeon)."]}}